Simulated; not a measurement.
{"formula": "C13H16N2O9", "space_group": "P2_1", "property": "orbital make-up of the electronic states", "method": {"name": "r²SCAN+rVV10, with Löwdin's projections of the states", "program": "our DFT code", "known_error": "In our tests on 61 crystals, our DFT code and VASP agreed within 0.05 eV on a centre and 1 point on a share nine times in ten, but another choice of orbitals often changes a share by 10 to 60% of itself, and typically moves a centre by 0.1 eV, or by 0.3 for an early metal's d and 0.7 for a metal's p."}, "notes": ["Our DFT code projects the states on free atoms' orbitals, made orthogonal by Löwdin's method, and our own script averages over energy, so counts and shares are approximate.", "A shell's centre is the mean energy of the middle 80% of its filled states, over all its element's atoms, and its marks are the means around their 10% and 90% points. Its count includes its share of the bonds, so a formally empty shell has one too.", "Energies are from the valence-band top, and states are counted down to −12 eV. A shell may have gaps between its marks, so its centre is a mean and needn't be a level. Weight in a distant band can pull a mark far out, and the centre too.", "The shares of the highest filled and the lowest empty state are means over any states that are degenerate with them. Those within 0.3 eV can differ, since a flatter band nearby can outweigh that state.", "The rest of the states lies in shells that aren't named, such as most elements' outer s, or in no orbital, as between the atoms.", "The remaining notes are on the crystal's structure and ground state.", "In a crystal of molecules, the gap in r²SCAN+rVV10 was typically 35 to 45% narrower than by G₀W₀ in our tests."], "caution": "Some of these results are doubtful; see the notes after them.", "values": {"filled_shells": {"C 2p": {"electrons_per_atom": 2.4, "centre_eV": -5.34, "lower_mark_eV": -9.2, "upper_mark_eV": -1.9}, "H 1s": {"electrons_per_atom": 0.6, "centre_eV": -5.42, "lower_mark_eV": -9.1, "upper_mark_eV": -2.6}, "O 2p": {"electrons_per_atom": 4.6, "centre_eV": -3.52, "lower_mark_eV": -7.7, "upper_mark_eV": -0.8}, "N 2p": {"electrons_per_atom": 3.5, "centre_eV": -5.82, "lower_mark_eV": -11.0, "upper_mark_eV": -0.8}}, "shares_within_0.3_eV_of_the_valence_band_top_percent": {"C 2p": 46, "O 2p": 31, "N 2p": 20, "H 1s": 1, "the rest": 1}, "shares_within_0.3_eV_of_the_conduction_band_bottom_percent": {"C 2p": 64, "N 2p": 16, "O 2p": 12, "H 1s": 2, "the rest": 5}, "shares_of_the_highest_filled_state_percent": {"C 2p": 46, "O 2p": 30, "N 2p": 21, "H 1s": 1, "the rest": 1}, "shares_of_the_lowest_empty_state_percent": {"C 2p": 63, "N 2p": 16, "O 2p": 13, "H 1s": 3, "the rest": 5}}, "structure": {"cell": {"a": 9.38, "b": 7.801, "c": 9.771, "beta": 107.28}, "sites": [["C", "2a", 0.0287, 0, 0.1885], ["C", "2a", 0.0618, 0.0292, 0.7998], ["C", "2a", 0.0845, 0.2192, 0.8353], ["C", "2a", 0.1007, 0.4881, 0.2794], ["C", "2a", 0.1503, 0.5398, 0.4379], ["C", "2a", 0.1877, 0.752, 0.2745], ["C", "2a", 0.2042, 0.727, 0.4341], ["C", "2a", 0.2216, 0.286, 0.9016], ["C", "2a", 0.2399, 0.4663, 0.9253], ["C", "2a", 0.2436, 0.2839, 0.5597], ["C", "2a", 0.381, 0.1869, 0.6368], ["C", "2a", 0.3828, 0.7582, 0.6571], ["C", "2a", 0.455, 0.2672, 0.2659], ["H", "2a", 0.0629, 0.5291, 0.4893], ["H", "2a", 0.117, 0.6929, 0.8915], ["H", "2a", 0.131, 0.9959, 0.731], ["H", "2a", 0.1209, 0.353, 0.2638], ["H", "2a", 0.1352, 0.8152, 0.4731], ["H", "2a", 0.2132, 0.9362, 0.9719], ["H", "2a", 0.2693, 0.8375, 0.2519], ["H", "2a", 0.3188, 0.204, 0.9339], ["H", "2a", 0.3522, 0.0869, 0.7014], ["H", "2a", 0.3858, 0.7617, 0.023], ["H", "2a", 0.4276, 0.1279, 0.558], ["H", "2a", 0.3912, 0.3099, 0.3358], ["H", "2a", 0.4161, 0.1393, 0.226], ["H", "2a", 0.4366, 0.3535, 0.1747], ["H", "2a", 0.4659, 0.2713, 0.7039], ["H", "2a", 0.4766, 0.9336, 0.0358], ["O", "2a", 0.1035, 0.929, 0.9265], ["O", "2a", 0.1165, 0.234, 0.5374], ["O", "2a", 0.1387, 0.0907, 0.2334], ["O", "2a", 0.1959, 0.5891, 0.2188], ["O", "2a", 0.2768, 0.4379, 0.5143], ["O", "2a", 0.2823, 0.7579, 0.7114], ["O", "2a", 0.3568, 0.7498, 0.5132], ["O", "2a", 0.3619, 0.5386, 0.9815], ["O", "2a", 0.3902, 0.881, 0.0561], ["N", "2a", 0.0375, 0.8232, 0.2048], ["N", "2a", 0.1111, 0.5619, 0.8787]], "relaxed_in": "r²SCAN+rVV10", "starting_structure": "a measured one from the Crystallography Open Database"}, "ground_state": {"method": "r²SCAN+rVV10", "program": "our DFT code", "energy_above_hull_meV_per_atom": 203, "magnetic_order": "none"}, "notes_on_the_results": {"notes": ["What a shell has below the lowest energy that is counted, as in the 2s bands of N, O and F, is left out, so its count can be short. That limit may run through a band here, so the marks and centres of N 2p may depend on it."]}, "run_times": {"this_property": ["Our DFT code, r²SCAN+rVV10 single point with density of states (80 atoms, 36 k-points, 294-point k-mesh for the density of states): 10 min on 16 vCPUs (Intel Xeon)."]}}